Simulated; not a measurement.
{"formula": "Y6Ag5Ga", "space_group": "Cmmm", "property": "relaxed structure and formation energy", "method": {"name": "r²SCAN", "program": "dft", "known_error": "On alloys and other crystals with few anions or none in our tests, it missed measured formation enthalpies by 0.05 eV per atom and volumes by 1.5% on average. Its competing phases and elements may have used any of our builds. Put on one zero, their energies agreed within 0.13 meV per atom in nine of ten, but about one magnetic run in fifty ended in another state."}, "notes": ["A learned potential took the relaxation's first steps, and DFT finished it. No distortion of lower symmetry was looked for, except any that an order of spins or orbitals brings, so the crystal may be unstable against one.", "The hull is built from a list of measured and predicted phases of these elements, in the same method. Most of those were relaxed by a learned potential and then loosely by DFT, which in a few left the potential's cell as it was.", "In our tests the cohesive energies of 22 transition metals missed by 0.4 eV per atom on average, and a compound carries its elements' errors in proportion.", "The states at the Fermi level are averaged over about 0.1 eV.", "A label such as Y1 counts that element's sites, in the structure's order.", "The formation energy is relative to hcp Y (ferromagnetic in r²SCAN, unlike the real metal; the moments lower that metal by about 40 meV per Y atom), fcc Ag and α-Ga.", "Our list of phases has no other structure of this formula, so none was compared."], "structure": {"cell": {"a": 5.099, "b": 15.333, "c": 7.274}, "sites": [["Y", "4k", 0, 0, 0.2517], ["Y", "8n", 0, 0.3343, 0.2504], ["Ag", "2b", 0.5, 0, 0], ["Ag", "4i", 0, 0.1679, 0], ["Ag", "4j", 0, 0.1667, 0.5], ["Ga", "2c", 0.5, 0, 0.5]], "relaxed_in": "r²SCAN", "before_relaxation": {"source": "a calculated one from the Alexandria database", "space_group": "Cmmm", "cell": {"a": 5.135, "b": 15.399, "c": 7.302}, "sites": [["Y", "4k", 0, 0, 0.2516], ["Y", "8n", 0, 0.3348, 0.2508], ["Ag", "2b", 0.5, 0, 0], ["Ag", "4i", 0, 0.1681, 0], ["Ag", "4j", 0, 0.166, 0.5], ["Ga", "2c", 0.5, 0, 0.5]]}}, "values": {"formation_energy_eV_per_atom": -0.388, "energy_above_hull_meV_per_atom": 9, "cohesive_energy_eV_per_atom": 3.88, "band_gap_eV": 0.0, "states_at_fermi_level_per_eV_per_atom": 0.56, "unenhanced_sommerfeld_coefficient_mJ_per_K2_per_mol_of_atoms": 1.33, "density_g_per_cm3": 6.67, "volume_Å3_per_atom": 23.7, "magnetic_order": "none", "dimensions_of_bonding": 3, "is_polar": false, "nearest_neighbours_Å": {"Y–Ga": 3.12, "Y–Ag": 3.13}, "neighbours": {"Y1": "2 Ga at 3.12 Å, 6 Ag (2 at 3.13, 2 at 3.14 and 2 at 3.16 Å) and 6 Y (4 at 3.60, 1 at 3.61 and 1 at 3.66 Å)", "Y2": "1 Ga at 3.12 Å, 7 Ag (5 at 3.13, 1 at 3.14 and 1 at 3.15 Å) and 6 Y (2 at 3.60, 3 at 3.63 and 1 at 3.64 Å)", "Ag1": "8 Y (4 at 3.13 and 4 at 3.14 Å), 4 Ag at 3.62 Å and 2 Ga at 3.64 Å", "Ag2": "8 Y (4 at 3.13, 2 at 3.14 and 2 at 3.16 Å) and 6 Ag (2 at 3.58, 2 at 3.62 and 2 at 3.64 Å)", "Ag3": "8 Y (6 at 3.13 and 2 at 3.15 Å), 2 Ga at 3.61 Å and 4 Ag (2 at 3.61 and 2 at 3.64 Å)", "Ga": "8 Y at 3.12 Å [cube]"}, "lowest_mixture_of_other_formulas": [{"formula": "YAg", "space_group": "Pm-3m", "share_of_atoms": 0.833, "formation_energy_eV_per_atom": -0.323, "structure_is_from": "the Materials Project"}, {"formula": "YGa", "space_group": "Cmcm", "share_of_atoms": 0.167, "formation_energy_eV_per_atom": -0.764, "structure_is_from": "the Materials Project"}], "energy_above_that_mixture_meV_per_atom": 9}, "notes_on_the_results": {"notes": ["The relaxed crystal is itself among the listed phases, one from Alexandria.", "No lower state came from starting with parallel or opposed spins."]}, "run_times": {"relaxation_and_ground_state": ["The learned potential PET-MAD, first guess at the structure, which DFT may not use (12 atoms): 8 s on 4 vCPUs (AMD EPYC).", "r²SCAN single point, 3 runs (12 atoms): from 12 s (144 k-points, light settings) to 29 s (48 k-points, spin-polarised) on 4 vCPUs (AMD EPYC), summing to 57 s.", "r²SCAN single point, 10 runs: from 6 s (12 atoms, 144 k-points, spin-polarised, light settings) to 24 s (24 atoms, 72 k-points, spin-polarised, light settings) on 16 vCPUs (AMD EPYC), summing to 2.3 min.", "r²SCAN relaxation, 2 runs (12 atoms, 4 steps): 12 s (144 k-points) and 18 s (320 k-points) on 16 vCPUs (AMD EPYC).", "r²SCAN single point with band energies (12 atoms, 160 k-points, bands at 152 k-points): 18 s on 16 vCPUs (AMD EPYC).", "Together these used 54 vCPU-minutes."]}}